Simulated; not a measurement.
{"formula": "Na2MgI2Br2", "space_group": "Cmmm", "property": "orbital make-up of the electronic states", "method": {"name": "r²SCAN+rVV10, with Löwdin's projections of the states", "program": "our DFT code", "known_error": "In our tests on 61 crystals, our DFT code and VASP agreed within 0.05 eV on a centre and 1 point on a share nine times in ten, but another choice of orbitals often changes a share by 10 to 60% of itself, and typically moves a centre by 0.1 eV, or by 0.3 for an early metal's d and 0.7 for a metal's p."}, "notes": ["Our DFT code projects the states on free atoms' orbitals, made orthogonal by Löwdin's method, and our own script averages over energy, so counts and shares are approximate.", "A shell's centre is the mean energy of the middle 80% of its filled states, over all its element's atoms, and its marks are the means around their 10% and 90% points. Its count includes its share of the bonds, so a formally empty shell has one too.", "Energies are from the valence-band top, and states are counted down to −17 eV. A shell may have gaps between its marks, so its centre is a mean and needn't be a level. Weight in a distant band can pull a mark far out, and the centre too.", "The shares of the highest filled and the lowest empty state are means over any states that are degenerate with them. Those within 0.3 eV can differ, since a flatter band nearby can outweigh that state.", "These states are calculated without spin–orbit coupling, which would split Br 4p and I 5p.", "The remaining notes are on the crystal's structure and ground state.", "The gap of a halide in r²SCAN+rVV10 is typically 25 to 35% too narrow, by our tests.", "With spin–orbit coupling a gap in r²SCAN+rVV10 is usually too narrow, so it needn't be nearer the real one than the gap without."], "caution": "Some of these results are doubtful; see the notes after them.", "values": {"filled_shells": {"I 5p": {"electrons_per_atom": 5.7, "centre_eV": -1.1, "lower_mark_eV": -2.7, "upper_mark_eV": -0.3}, "Br 4p": {"electrons_per_atom": 5.7, "centre_eV": -1.8, "lower_mark_eV": -2.8, "upper_mark_eV": -0.8}}, "shares_within_0.3_eV_of_the_valence_band_top_percent": {"I 5p": 91, "Br 4p": 8, "the rest": 2}, "shares_within_0.3_eV_of_the_conduction_band_bottom_percent": {"I 5p": 12, "Br 4p": 5, "the rest": 83}, "shares_of_the_highest_filled_state_percent": {"I 5p": 99, "the rest": 1}, "shares_of_the_lowest_empty_state_percent": {"I 5p": 13, "Br 4p": 6, "the rest": 82}}, "structure": {"cell": {"a": 8.278, "b": 12.478, "c": 4.144}, "sites": [["Na", "4e", 0.25, 0.25, 0], ["Mg", "2c", 0.5, 0, 0.5], ["I", "4g", 0.2501, 0, 0], ["Br", "4j", 0, 0.2821, 0.5]], "relaxed_in": "r²SCAN+rVV10", "starting_structure": "a calculated one, made by putting other elements into a structure from the Materials Project or the Crystallography Open Database and relaxing it with the learned potential PET-OMat"}, "ground_state": {"method": "r²SCAN+rVV10", "program": "our DFT code", "energy_above_hull_meV_per_atom": 24, "magnetic_order": "none"}, "notes_on_the_results": {"notes": ["The rest of the states lies in shells that aren't named, such as most elements' outer s, or in no orbital, as between the atoms. At the conduction-band bottom it is so large that the named shells are a poor description. Most metals' empty p shells aren't projected on, so their neighbours' counts and shares take in part of that weight."]}, "run_times": {"this_property": ["Our DFT code, r²SCAN+rVV10 single point with density of states (7 atoms, 96 k-points, 896-point k-mesh for the density of states): 24 s on 16 vCPUs (Intel Xeon)."]}}